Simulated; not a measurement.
{"formula": "La3Ga2Ge4", "space_group": "C2/m", "property": "relaxed structure and formation energy", "method": {"name": "r²SCAN", "program": "dft", "known_error": "On alloys and other crystals with few anions or none in our tests, it missed measured formation enthalpies by 0.05 eV per atom and volumes by 1.5% on average. Its competing phases and elements may have used any of our builds. Put on one zero, their energies agreed within 0.13 meV per atom in nine of ten, but about one magnetic run in fifty ended in another state."}, "notes": ["A learned potential took the relaxation's first steps, and DFT finished it. No distortion of lower symmetry was looked for, except any that an order of spins or orbitals brings, so the crystal may be unstable against one.", "The hull is built from a list of measured and predicted phases of these elements, in the same method. Most of those were relaxed by a learned potential and then loosely by DFT, which in a few left the potential's cell as it was.", "The states at the Fermi level are averaged over about 0.1 eV.", "A label such as La1 counts that element's sites, in the structure's order.", "The formation energy is relative to double hcp La, α-Ga and diamond Ge.", "Our list of phases has no other structure of this formula, so none was compared."], "values": {"formation_energy_eV_per_atom": -0.797, "energy_above_hull_meV_per_atom": 31, "cohesive_energy_eV_per_atom": 4.46, "band_gap_eV": 0.0, "states_at_fermi_level_per_eV_per_atom": 0.38, "unenhanced_sommerfeld_coefficient_mJ_per_K2_per_mol_of_atoms": 0.89, "density_g_per_cm3": 6.55, "volume_Å3_per_atom": 23.84, "magnetic_order": "none", "dimensions_of_bonding": 3, "is_polar": false, "nearest_neighbours_Å": {"Ga–Ge": 2.53, "La–Ga": 3.09, "La–Ge": 3.12}, "neighbours": {"La1": "8 Ge (2 at 3.12, 4 at 3.16 and 2 at 3.55 Å) and 4 Ga at 3.65 Å", "La2": "4 Ga (1 at 3.09, 2 at 3.10 and 1 at 3.61 Å) and 8 Ge (3 at 3.15 to 3.16 and 5 at 3.54 to 3.62 Å)", "Ga": "3 Ge (1 at 2.53 and 2 at 2.55 Å) and 6 La (3 at 3.09 to 3.10 and 3 at 3.61 to 3.65 Å)", "Ge1": "2 Ga at 2.55 Å, 1 Ge at 2.55 Å and 6 La (3 at 3.12 to 3.16 and 3 at 3.54 to 3.62 Å)", "Ge2": "1 Ga at 2.53 Å, 2 Ge at 2.54 Å and 6 La (1 at 3.15, 2 at 3.16 and 3 at 3.55 Å)"}, "lowest_mixture_of_other_formulas": [{"formula": "LaGaGe", "space_group": "P3m1", "share_of_atoms": 0.667, "formation_energy_eV_per_atom": -0.86, "structure_is_from": "Alexandria"}, {"formula": "La6Ge11", "space_group": "P2_1/c", "share_of_atoms": 0.315, "formation_energy_eV_per_atom": -0.808, "structure_is_from": "the Materials Project"}, {"formula": "Ge", "share_of_atoms": 0.018}], "energy_above_that_mixture_meV_per_atom": 31}, "structure": {"cell": {"a": 11.679, "b": 4.279, "c": 8.639, "beta": 96.32}, "sites": [["La", "2a", 0, 0, 0], ["La", "4i", 0.3323, 0, 0.3313], ["Ga", "4i", 0.3611, 0, 0.6917], ["Ge", "4i", 0.0323, 0, 0.3637], ["Ge", "4i", 0.2995, 0, 0.964]], "relaxed_in": "r²SCAN", "before_relaxation": {"source": "a calculated one from the Alexandria database", "space_group": "C2/m", "cell": {"a": 11.648, "b": 4.308, "c": 8.678, "beta": 97.91}, "sites": [["La", "2a", 0, 0, 0], ["La", "4i", 0.333, 0, 0.3308], ["Ga", "4i", 0.3614, 0, 0.6916], ["Ge", "4i", 0.0334, 0, 0.3649], ["Ge", "4i", 0.2996, 0, 0.9622]]}}, "notes_on_the_results": {"notes": ["The relaxed crystal is itself among the listed phases, one from Alexandria.", "No lower state came from starting with parallel spins."]}, "run_times": {"relaxation_and_ground_state": ["The learned potential PET-MAD, first guess at the structure, which DFT may not use (9 atoms): 16 s on 4 vCPUs (AMD EPYC).", "r²SCAN single point, 2 runs (9 atoms): 16 s (48 k-points, spin-polarised) and 16 s (162 k-points, light settings) on 4 vCPUs (AMD EPYC).", "r²SCAN single point, 3 runs (9 atoms): from 8 s (162 k-points, spin-polarised, light settings) to 10 s (432 k-points) on 16 vCPUs (AMD EPYC), summing to 27 s.", "r²SCAN relaxation (9 atoms, 200 k-points, 6 steps): 14 s on 16 vCPUs (AMD EPYC).", "r²SCAN single point with band energies (9 atoms, 225 k-points, bands at 282 k-points): 17 s on 16 vCPUs (AMD EPYC).", "Together these used 19 vCPU-minutes."]}}